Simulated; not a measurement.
{"formula": "Cs4RuO4", "space_group": "C2/m", "property": "phonon spectrum", "method": {"name": "harmonic phonons by finite displacements in r²SCAN+rVV10", "program": "The DFT code for the forces and phonopy 4.13 for the interpolation, with our own scripts for the force constants and sums", "known_error": "In our tests of r²SCAN on magnetic insulators, mostly with a U, the highest optical frequency at Γ, without any longitudinal shift, was typically 1% from the measured one and at worst 35% (17 crystals), and the entropy, which lacks the spins' part, up to 22% too low (4)."}, "notes": ["The force constants are from frozen waves at 8 distinct wavevectors, on a superlattice that is at least 12 Å across.", "Its magnetic state has less symmetry than its space group, as has any distortion that comes with it, which can split modes, and where it makes two kinds of one named point, the softer is listed.", "The LO–TO splitting is from Born charges and ε∞ found by perturbation theory with PBEsol+U, on the crystal as relaxed in PBEsol+U, with a U of 3.5 eV on Ru, so the longitudinal modes and the highest frequency are less sure than the rest.", "The sums over the modes are given whether or not the crystal survives to each temperature, and leave out anharmonicity, thermal expansion and the spins' part.", "An instability between the calculated wavevectors could be missed, as could a weak one to a uniform strain.", "The Debye temperature is that of a Debye spectrum with the same mean frequency, and can lie far from the usual one, which rests on the sound waves.", "The dispersion's lines are in the reciprocal axes of the conventional cell, and run from Γ up to the wave that doubles the primitive cell. A point with * is interpolated, which is least sure for the lowest branches, and can make a real mode imaginary. At ζ = 0 the longitudinal modes have their shift for that direction. The moments make some equivalent directions unlike. Each line is only one of those, and its indices don't say which.", "Wavevectors q are in the reciprocal axes of the conventional cell.", "The remaining notes are on the crystal's structure and ground state.", "Without a U, the gap in r²SCAN+rVV10 of a compound with moments on an open d shell can be several times too narrow.", "r²SCAN+rVV10 can choose the wrong magnetic order, or give one to a crystal that really has none."], "caution": "The crystal's structure or ground state is in some doubt; see the notes after the results.", "structure": {"cell": {"a": 10.26, "b": 6.649, "c": 6.573, "beta": 107.57}, "sites": [["Cs", "4i", 0.1888, 0, 0.5883], ["Cs", "4i", 0.3819, 0, 0.1579], ["Ru", "2a", 0, 0, 0], ["O", "8j", 0.1022, 0.2012, 0.184]], "relaxed_in": "r²SCAN+rVV10", "starting_structure": "a calculated one, made by putting other elements into a structure from the Materials Project or the Crystallography Open Database and relaxing it with the learned potential PET-OMat"}, "values": {"has_imaginary_modes": false, "highest_frequency_cm-1": 688, "optical_frequencies_at_gamma_cm-1": [58, 59, 64, 72, 76, 81, 88, 88, 98, 106, 107, 115, 120, 127, 144, 196, 266, 307, 323, 436, 509, 556, 558, 687], "frequencies_at_zone_boundary_cm-1": {"q = (1, 0, 0)": [28, 46, 47, 51, 54, 61, 69, 78, 79, 82, 86, 108, 114, 119, 121, 133, 155, 162, 195, 277, 311, 340, 448, 511, 546, 603, 685], "q = (0, 0, 1/2)": [34, 34, 43, 46, 50, 59, 72, 77, 84, 89, 98, 99, 103, 104, 115, 136, 144, 149, 192, 266, 308, 343, 441, 515, 548, 624, 683], "q = (1, 0, 1/2)": [40, 42, 49, 53, 53, 54, 56, 70, 83, 85, 91, 106, 114, 122, 126, 128, 136, 153, 197, 291, 310, 325, 448, 507, 552, 555, 688], "q = (1/2, 1/2, 0)": [41, 42, 44, 55, 55, 56, 68, 74, 83, 84, 86, 99, 105, 125, 130, 133, 150, 153, 197, 265, 322, 351, 434, 532, 552, 604, 684], "q = (1/2, 1/2, 1/2)": [41, 42, 52, 55, 58, 64, 70, 71, 79, 85, 85, 97, 104, 117, 122, 129, 152, 161, 197, 266, 330, 343, 432, 528, 562, 588, 685]}, "dispersion_cm-1": {"(ζ, 0, 0)": {"ζ = 0": [0, 0, 0, 58, 59, 65, 72, 76, 82, 88, 88, 98, 107, 115, 116, 120, 144, 155, 196, 275, 307, 347, 436, 509, 556, 610, 687], "ζ = 1/2*": [15, 28, 49, 56, 56, 59, 70, 71, 81, 85, 94, 96, 106, 117, 118, 136, 150, 155, 194, 276, 309, 343, 442, 510, 551, 607, 686], "ζ = 1": [28, 46, 47, 51, 54, 61, 69, 78, 79, 82, 86, 108, 114, 119, 121, 133, 155, 162, 195, 277, 311, 340, 448, 511, 546, 603, 685]}, "(0, ζ, 0)": {"ζ = 0": [0, 0, 0, 58, 59, 64, 72, 76, 81, 88, 88, 98, 106, 107, 120, 127, 138, 151, 196, 266, 323, 347, 436, 509, 558, 637, 687], "ζ = 1/2*": [32, 38, 52, 54, 57, 60, 70, 75, 79, 86, 89, 96, 105, 129, 130, 136, 141, 154, 198, 266, 328, 343, 435, 522, 561, 603, 687], "ζ = 1": [28, 46, 47, 51, 54, 61, 69, 78, 79, 82, 86, 108, 114, 119, 121, 133, 155, 162, 195, 277, 311, 340, 448, 511, 546, 603, 685]}, "(0, 0, ζ)": {"ζ = 0": [0, 0, 0, 58, 59, 64, 72, 76, 83, 88, 88, 98, 106, 107, 115, 120, 144, 158, 196, 266, 307, 361, 436, 509, 556, 620, 687], "ζ = 1/4*": [20, 21, 38, 53, 54, 58, 74, 76, 86, 87, 92, 98, 104, 105, 115, 129, 147, 151, 194, 266, 307, 352, 438, 511, 552, 622, 685], "ζ = 1/2": [34, 34, 43, 46, 50, 59, 72, 77, 84, 89, 98, 99, 103, 104, 115, 136, 144, 149, 192, 266, 308, 343, 441, 515, 548, 624, 683]}}, "density_of_states": {"bin_width_cm-1": 40, "percent_of_modes": [5, 27, 19, 16, 4, 0, 3, 2, 6, 0, 3, 1, 2, 4, 4, 1, 0, 4]}, "mean_frequency_cm-1": 203, "mean_frequency_by_element_cm-1": {"Cs": 72, "Ru": 199, "O": 335}, "debye_temperature_of_the_mean_frequency_K": 390, "widest_gap_cm-1": 69, "branch_groups": [{"branches": 18, "range_cm-1": [0, 162], "kinetic_energy_percent": {"Cs": 66, "O": 22, "Ru": 11}}, {"branches": 1, "range_cm-1": [192, 198], "kinetic_energy_percent": {"O": 98}}, {"branches": 1, "range_cm-1": [264, 291], "kinetic_energy_percent": {"O": 65, "Ru": 35}}, {"branches": 2, "range_cm-1": [307, 362], "kinetic_energy_percent": {"O": 86, "Ru": 14}}, {"branches": 1, "range_cm-1": [431, 448], "kinetic_energy_percent": {"O": 100}}, {"branches": 1, "range_cm-1": [507, 532], "kinetic_energy_percent": {"O": 99}}, {"branches": 2, "range_cm-1": [546, 639], "kinetic_energy_percent": {"O": 83, "Ru": 17}}, {"branches": 1, "range_cm-1": [681, 688], "kinetic_energy_percent": {"O": 100}}], "zero_point_energy_meV_per_atom": 37.8, "vibrational_free_energy_meV_per_atom": {"50 K": 37, "100 K": 30, "200 K": 7, "298 K": -27, "600 K": -171, "1000 K": -420}, "vibrational_entropy_J_per_K_mol_atoms": {"50 K": 7.0, "100 K": 16.1, "200 K": 28.6, "298 K": 37.0, "600 K": 53.3, "1000 K": 65.8}, "isochoric_heat_capacity_J_per_K_mol_atoms": {"50 K": 10.3, "100 K": 15.7, "200 K": 20.1, "298 K": 22.1, "600 K": 24.1, "1000 K": 24.6}, "isochoric_specific_heat_at_298_K_J_per_g_K": 0.286, "mean_on_site_force_constant_N_per_m": {"Cs": 48, "Ru": 386, "O": 143}, "rms_displacement_along_one_axis_at_298_K_Å": {"Cs": 0.137, "Ru": 0.105, "O": 0.15}, "rms_displacement_along_one_axis_at_0_K_Å": {"Cs": 0.046, "Ru": 0.038, "O": 0.072}, "rms_displacement_by_axis_at_298_K_Å": {"Cs": {"a": 0.136, "b": 0.144, "c": 0.133}, "Ru": {"a": 0.101, "b": 0.11, "c": 0.106}, "O": {"a": 0.181, "b": 0.121, "c": 0.169}}}, "ground_state": {"method": "r²SCAN+rVV10", "program": "dft", "energy_above_hull_meV_per_atom": 0, "magnetic_order": "antiferromagnetic", "kind_of_order_is_decided_in_this_method": false}, "notes_on_the_results": {"notes": ["The optical frequencies at Γ are without the shift of the longitudinal modes, which takes none above the highest.", "The zone's boundary is listed only where a wave doubles the cell. The softest mode there has 86% of its kinetic energy on Cs and 14% on O, and moves the atoms mostly along b.", "The forces are those of its calculated antiferromagnetic order at 0 K.", "The remaining notes are on the crystal's structure and ground state.", "The magnetic order is undecided, since the lowest states are too close to rank with confidence.", "The gap depends on the order: in r²SCAN+rVV10 and on the same k-points, another state, with a net moment of 2.0 μB per formula unit, has a gap that is 0.12 eV narrower.", "The ground state leaves out spin–orbit coupling, which is strong on Ru, and can change or remove the moments, and with them the order and any gap."]}, "run_times": {"this_property": ["r²SCAN+rVV10 single point, 136 runs (spin-polarised): from 38 s (18 atoms, 192 k-points) to 3.3 min (36 atoms, 96 k-points) on 16 vCPUs, summing to 4.0 h.", "PBEsol+U single point, 4 runs (18 atoms, spin-polarised): from 10 s (18 k-points, light settings) to 21 s (24 k-points) on 4 vCPUs (Intel Xeon), summing to 57 s.", "PBEsol+U single point, 2 runs (18 atoms, spin-polarised): 22 s (128 k-points) and 22 s (96 k-points) on 16 vCPUs (Intel Xeon).", "PBEsol+U search for the lowest filling of the orbitals, 2 runs (18 atoms, 8 k-points, spin-polarised, light settings): 14 to 30 s each on 4 vCPUs (Intel Xeon).", "PBEsol+U relaxation (18 atoms, 54 k-points, spin-polarised, 5 steps): 19 s on 16 vCPUs (Intel Xeon).", "PBEsol+U single point with band energies, 2 runs (18 atoms, 96 k-points, spin-polarised): 30 s (bands at 48 k-points) and 48 s (bands at 185 k-points) on 16 vCPUs (Intel Xeon).", "PBEsol+U DFPT permittivity and Born charges with their ground state (18 atoms, 60 k-points, further k-points of its own for the field's response, spin-polarised): 1.7 min on 16 vCPUs (Intel Xeon).", "phonopy, phonon spectrum and thermal properties from given force constants (9 atoms): 4 s on 4 vCPUs (Intel Xeon).", "phonopy, phonon density of states from given force constants (9 atoms): 3 s on 4 vCPUs (Intel Xeon).", "phonopy, phonon dispersion from given force constants (9 atoms): 2 s on 4 vCPUs (AMD EPYC).", "Together these used 66 vCPU-hours."]}}